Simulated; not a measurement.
{"formula": "RbZnF3", "space_group": "P6_3/mmc", "property": "infrared spectrum", "method": {"name": "r²SCAN, from the harmonic vibrations at Γ and the Born charges", "program": "dft", "known_error": "In our tests of r²SCAN on 200 measured infrared and Raman lines of 41 crystals, half of the frequencies were within 1.6% and nine in ten within 7%, soft ones worst, but no intensity was compared with a measurement."}, "notes": ["By symmetry, the optical modes are 5A1g + 6E1g + 8E2g, seen in Raman spectra alone; 6A2u + 8E1u, seen in infrared spectra alone; and A1u + 2A2g + 6B1g + 2B1u + B2g + 6B2u + 7E2u, seen in neither.", "Only a few kinds of bond are examined in naming a mode's motion, so it may also stretch others.", "The lines are at their harmonic, transverse frequencies. Stability away from Γ wasn't calculated. Intensities are areas, averaged over directions and for a mole of the formula as it's written. A relative one has the largest as 100, and is null where symmetry forbids the line. Brackets give the direction of the field that is absorbed. Only the main shares of the kinetic energy are given.", "The remaining notes are on the crystal's structure and ground state.", "The gap of a halide in r²SCAN is typically 25 to 35% too narrow, by our tests."], "caution": "Some of these results are doubtful; see the notes after them.", "structure": {"cell": {"a": 5.889, "c": 14.405}, "sites": [["Rb", "2b", 0, 0, 0.25], ["Rb", "4f", "1/3", "2/3", 0.0957], ["Zn", "2a", 0, 0, 0], ["Zn", "4f", "1/3", "2/3", 0.6536], ["F", "6h", 0.5167, 0.0334, 0.25], ["F", "12k", 0.1656, 0.3312, 0.5799]], "relaxed_in": "r²SCAN", "starting_structure": "a measured one from the Crystallography Open Database"}, "values": {"infrared_active_lines": 14, "strongest_line_cm-1": 203, "its_intensity_km_per_mol": 255, "total_intensity_km_per_mol": 971, "highest_polar_longitudinal_frequency_cm-1": 478, "lines": [{"frequency_cm-1": 51, "symmetry": "E2u", "relative_intensity": null, "raman_active": false, "kinetic_energy": "Rb 40%, Zn 34%, F 26%"}, {"frequency_cm-1": 56, "symmetry": "E2g", "relative_intensity": null, "raman_active": true, "kinetic_energy": "Rb 62%, F 21%, Zn 17%"}, {"frequency_cm-1": 80, "symmetry": "E1g", "relative_intensity": null, "raman_active": true, "kinetic_energy": "Rb 51%, F 38%"}, {"frequency_cm-1": 81, "symmetry": "B1g", "relative_intensity": null, "raman_active": false, "kinetic_energy": "Rb 98%"}, {"frequency_cm-1": 86, "symmetry": "A2u (∥ c)", "relative_intensity": 1, "raman_active": false, "kinetic_energy": "Rb 89%"}, {"frequency_cm-1": 87, "symmetry": "B2u", "relative_intensity": null, "raman_active": false, "kinetic_energy": "Rb 95%"}, {"frequency_cm-1": 89, "symmetry": "A1g", "relative_intensity": null, "raman_active": true, "kinetic_energy": "Rb 98%"}, {"frequency_cm-1": 93, "symmetry": "E1u (⊥ c)", "relative_intensity": 0, "raman_active": false, "kinetic_energy": "Rb 94%"}, {"frequency_cm-1": 96, "symmetry": "B1g", "relative_intensity": null, "raman_active": false, "kinetic_energy": "Rb 95%"}, {"frequency_cm-1": 99, "symmetry": "E2g", "relative_intensity": null, "raman_active": true, "kinetic_energy": "Rb 94%"}, {"frequency_cm-1": 104, "symmetry": "A2u (∥ c)", "relative_intensity": 7, "raman_active": false, "kinetic_energy": "Rb 66%, Zn 21%"}, {"frequency_cm-1": 108, "symmetry": "A2g", "relative_intensity": null, "raman_active": false, "kinetic_energy": "F 100%"}, {"frequency_cm-1": 110, "symmetry": "E1g", "relative_intensity": null, "raman_active": true, "kinetic_energy": "F 51%, Rb 46%"}, {"frequency_cm-1": 112, "symmetry": "E2u", "relative_intensity": null, "raman_active": false, "kinetic_energy": "Rb 59%, Zn 24%, F 17%"}, {"frequency_cm-1": 116, "symmetry": "E1u (⊥ c)", "relative_intensity": 19, "raman_active": false, "kinetic_energy": "Rb 60%, Zn 23%, F 17%"}, {"frequency_cm-1": 117, "symmetry": "E2g", "relative_intensity": null, "raman_active": true, "kinetic_energy": "F 80%, Rb 20%"}, {"frequency_cm-1": 125, "symmetry": "B2g", "relative_intensity": null, "raman_active": false, "kinetic_energy": "F 100%"}, {"frequency_cm-1": 127, "symmetry": "B1g", "relative_intensity": null, "raman_active": false, "kinetic_energy": "Zn 72%, F 24%"}, {"frequency_cm-1": 128, "symmetry": "B1u", "relative_intensity": null, "raman_active": false, "kinetic_energy": "F 100%"}, {"frequency_cm-1": 135, "symmetry": "B2u", "relative_intensity": null, "raman_active": false, "kinetic_energy": "Zn 67%, F 31%"}, {"frequency_cm-1": 135, "symmetry": "E2g", "relative_intensity": null, "raman_active": true, "kinetic_energy": "F 45%, Zn 31%, Rb 24%"}, {"frequency_cm-1": 146, "symmetry": "E1u (⊥ c)", "relative_intensity": 2, "raman_active": false, "kinetic_energy": "F 91%"}, {"frequency_cm-1": 151, "symmetry": "A2g", "relative_intensity": null, "raman_active": false, "kinetic_energy": "F 100%"}, {"frequency_cm-1": 165, "symmetry": "A1u", "relative_intensity": null, "raman_active": false, "kinetic_energy": "F 100%"}, {"frequency_cm-1": 166, "symmetry": "E1g", "relative_intensity": null, "raman_active": true, "kinetic_energy": "Zn 75%, F 23%"}, {"frequency_cm-1": 168, "symmetry": "E2u", "relative_intensity": null, "raman_active": false, "kinetic_energy": "F 83%, Zn 16%"}, {"frequency_cm-1": 172, "symmetry": "B1u", "relative_intensity": null, "raman_active": false, "kinetic_energy": "F 100%"}, {"frequency_cm-1": 183, "symmetry": "E1u (⊥ c)", "relative_intensity": 6, "raman_active": false, "kinetic_energy": "F 82%, Zn 16%"}, {"frequency_cm-1": 186, "symmetry": "E2u", "relative_intensity": null, "raman_active": false, "kinetic_energy": "F 77%, Zn 22%"}, {"frequency_cm-1": 189, "symmetry": "A2u (∥ c)", "relative_intensity": 30, "raman_active": false, "kinetic_energy": "F 52%, Zn 46%"}, {"frequency_cm-1": 203, "symmetry": "E1u (⊥ c)", "relative_intensity": 100, "raman_active": false, "kinetic_energy": "Zn 53%, F 46%"}, {"frequency_cm-1": 206, "symmetry": "A2u (∥ c)", "relative_intensity": 38, "raman_active": false, "kinetic_energy": "Zn 70%, F 28%"}, {"frequency_cm-1": 209, "symmetry": "E1g", "relative_intensity": null, "raman_active": true, "kinetic_energy": "F 100%", "motion": "stretches Zn–F"}, {"frequency_cm-1": 213, "symmetry": "A1g", "relative_intensity": null, "raman_active": true, "kinetic_energy": "F 51%, Zn 49%"}, {"frequency_cm-1": 214, "symmetry": "E2u", "relative_intensity": null, "raman_active": false, "kinetic_energy": "Zn 79%, F 21%"}, {"frequency_cm-1": 225, "symmetry": "E2g", "relative_intensity": null, "raman_active": true, "kinetic_energy": "F 93%"}, {"frequency_cm-1": 236, "symmetry": "E2u", "relative_intensity": null, "raman_active": false, "kinetic_energy": "F 84%, Zn 16%", "motion": "stretches Zn–F"}, {"frequency_cm-1": 236, "symmetry": "E1g", "relative_intensity": null, "raman_active": true, "kinetic_energy": "F 97%"}, {"frequency_cm-1": 241, "symmetry": "B1g", "relative_intensity": null, "raman_active": false, "kinetic_energy": "F 96%"}, {"frequency_cm-1": 242, "symmetry": "B2u", "relative_intensity": null, "raman_active": false, "kinetic_energy": "Zn 93%"}, {"frequency_cm-1": 243, "symmetry": "E2g", "relative_intensity": null, "raman_active": true, "kinetic_energy": "F 73%, Zn 27%"}, {"frequency_cm-1": 249, "symmetry": "E1u (⊥ c)", "relative_intensity": 20, "raman_active": false, "kinetic_energy": "F 59%, Zn 41%"}, {"frequency_cm-1": 258, "symmetry": "A1g", "relative_intensity": null, "raman_active": true, "kinetic_energy": "F 61%, Zn 37%"}, {"frequency_cm-1": 270, "symmetry": "B2u", "relative_intensity": null, "raman_active": false, "kinetic_energy": "F 80%, Zn 18%"}, {"frequency_cm-1": 283, "symmetry": "E2g", "relative_intensity": null, "raman_active": true, "kinetic_energy": "F 98%", "motion": "stretches Zn–F"}, {"frequency_cm-1": 306, "symmetry": "E1u (⊥ c)", "relative_intensity": 10, "raman_active": false, "kinetic_energy": "F 85%", "motion": "stretches Zn–F"}, {"frequency_cm-1": 330, "symmetry": "A2u (∥ c)", "relative_intensity": 44, "raman_active": false, "kinetic_energy": "F 81%, Zn 19%", "motion": "stretches Zn–F"}, {"frequency_cm-1": 335, "symmetry": "E1g", "relative_intensity": null, "raman_active": true, "kinetic_energy": "F 91%", "motion": "stretches Zn–F"}, {"frequency_cm-1": 342, "symmetry": "E2g", "relative_intensity": null, "raman_active": true, "kinetic_energy": "F 85%, Zn 15%", "motion": "stretches Zn–F"}, {"frequency_cm-1": 388, "symmetry": "E1u (⊥ c)", "relative_intensity": 92, "raman_active": false, "kinetic_energy": "F 91%", "motion": "stretches Zn–F"}, {"frequency_cm-1": 390, "symmetry": "E2u", "relative_intensity": null, "raman_active": false, "kinetic_energy": "F 92%", "motion": "stretches Zn–F"}, {"frequency_cm-1": 397, "symmetry": "B1g", "relative_intensity": null, "raman_active": false, "kinetic_energy": "F 78%, Zn 21%", "motion": "stretches Zn–F"}, {"frequency_cm-1": 418, "symmetry": "B2u", "relative_intensity": null, "raman_active": false, "kinetic_energy": "F 89%", "motion": "stretches Zn–F"}, {"frequency_cm-1": 418, "symmetry": "A1g", "relative_intensity": null, "raman_active": true, "kinetic_energy": "F 91%", "motion": "stretches Zn–F"}, {"frequency_cm-1": 457, "symmetry": "A2u (∥ c)", "relative_intensity": 11, "raman_active": false, "kinetic_energy": "F 96%", "motion": "stretches Zn–F"}, {"frequency_cm-1": 484, "symmetry": "B2u", "relative_intensity": null, "raman_active": false, "kinetic_energy": "F 89%", "motion": "stretches Zn–F"}, {"frequency_cm-1": 506, "symmetry": "B1g", "relative_intensity": null, "raman_active": false, "kinetic_energy": "F 97%", "motion": "stretches Zn–F"}, {"frequency_cm-1": 510, "symmetry": "A1g", "relative_intensity": null, "raman_active": true, "kinetic_energy": "F 96%", "motion": "stretches Zn–F"}]}, "ground_state": {"method": "r²SCAN", "program": "dft", "energy_above_hull_meV_per_atom": 0, "magnetic_order": "none"}, "notes_on_the_results": {"notes": ["The second strongest line, at 388 cm⁻¹, is 92% as strong as the strongest, so a small error could make them change places.", "The Born charges, as means over directions and each element's atoms, are 1.25 for Rb, 2.28 for Zn and −1.18 for F. A line's dipole needn't follow from the mean Born charges, since their principal values run from −1.72 to −0.92 for F."]}, "run_times": {"this_property": ["r²SCAN DFPT Γ-point phonons, permittivity and Born charges with their ground state (30 atoms, 32 k-points, further k-points of its own for the field's response): 61 s on 16 vCPUs (AMD EPYC)."]}}